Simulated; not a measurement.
{"defect": "interstitial O", "place": "4.6 Å into the amorphous Al₂SiO₅ from interface 2, the N face, (000-1), of GaN under Al₂SiO₅", "stack": "Al₂SiO₅ on GaN(0001)", "series": ["interstitial O in a stack of Al₂SiO₅ on GaN(0001), by its depth at interface 2, the N face, (000-1), of GaN under Al₂SiO₅"], "model": "The clean cell has 275 atoms and is 11.5 × 11.5 Å in the plane. It repeats 13 Å of GaN and 11 Å of amorphous Al₂SiO₅, with no vacuum. The cell is a periodic stack of 13 Å of GaN(0001), at its own r²SCAN lattice in the plane, and 11 Å of amorphous Al₂SiO₅, of about 2.8 g/cm³. The channel's two faces have 14 Ga–O, 7 N–Al, 5 N–Si, 3 N–H and 1 Ga–H bonds. The film has just enough oxygen to close every shell. The learned potentials NEP89 and PET-MAD melted the film and cooled it over about 110 ps, with restraints that kept the faces' chosen bonds, the layers and a small dipole, and kept it from crystallising. It was chosen from several such quenches for a clean gap and a weak field in the channel, in r²SCAN. r²SCAN made and undid 12 defects in it, to let it settle, and relaxed its atoms and its period. A real interface has many local structures, and this is only one model.", "method": "Plane-wave PAW DFT in our DFT code, with waves that fade out about a cutoff of 510 eV and end at 561, the one k-point (¼, ¼, ¼) and 0.01 eV of Gaussian smearing. The meta-GGA r²SCAN and the screened hybrid HSE06 each relaxed all the atoms, at a fixed lattice. The learned potential PET-MAD, which knows no charge, relaxed 80 starts near this site and proposed 32 forms. Rough neutral single points, and then the relaxed states' orbitals, suggested which charges could be stable with the Fermi level between about -0.9 and 4.8 eV on HSE06's scale below. No charge past ±4 was tried, nor past ±2 in a cell that differs from the clean one only by an O atom or an added H. r²SCAN relaxed the likeliest forms, and some that were built by rule, with the charge 0, −1 or −2. In each charge that it held, it also relaxed any new form among the lowest two that another learned potential found from those forms and 32 or more distortions. That search had two rounds, whose starts and forms are counted together, repeats included. The second had more and other distortions, and handed up to twice as many forms to r²SCAN. HSE06 relaxed the lowest of them and further starts, with the charge +1, 0, −1 or −2. Each charge's lowest state was then solved again, in every functional, with a free spin and a search for lower electronic states. A charge counts only if it stays at the defect. Its periodic images are removed by this study's own solution of Komsa and Pasquarello's model, with a Gaussian charge and a fitted dipole between layers of calculated permittivity, lined up at the far atoms. As a check, HSE06 relaxed each state again in a cell of twice the area, without that search. A layer's band edges are calculated apart, in the same functional on a k-mesh, and lined up by the potential at its inner atoms. They are the bulk material's, and lack a thin layer's confinement, though a monolayer's are those of the lone sheet. A crystal's have r²SCAN's shift from spin–orbit coupling, which nothing else has, and a glass's lie in the tails of its bands. No energy has vibrations or temperature.", "known_errors": "Against 10 measured levels of dangling bonds at Si and SiC under SiO₂, HSE06 was 0.58 eV off on average (28% of the gap). That failed our check, as it did no better between like cases than predicting no change. On Si its +1/0 levels were on average 0.31 eV too low (28%), and its 0/−1 levels 0.13 eV too high (12%). On SiC those of a C adatom over a second-layer C, which may not be the measured centre, were 2.01 eV too high (62%). On the hollow site, which was tried afterwards, its +1/0 level was 0.43 eV too low (13%), and its 0/−1 level 0.92 eV too high (28%). Against 46 measured levels of main-group defects in bulk crystals, placed in the middle of such stacks' channels, HSE06 gave a value for 43, and was 0.13 eV off on average (7% of the gap). That missed our marks, but beat predicting no change between like cases. Against 24 measured levels of transition metals placed likewise, HSE06 was 0.18 eV off on average (13% of the gap). That passed our check. Against 9 measured levels in insulators, which are less surely assigned, HSE06 gave a value for 7, and was 0.54 eV off on average (8% of the insulator's calculated gap), mostly too low. That missed our marks, but beat predicting no change between like cases. Against 36 measured valence offsets at insulators, HSE06 was 0.73 eV off on average (36% of their size), mostly too low. That missed our marks, but beat predicting no change between like cases. HSE06's isotropic hyperfine couplings were a median of 22% from 9 measured ones. That missed our marks, but beat predicting no change between like cases. A 4×4 k-mesh moved r²SCAN's formation energies of seven defects by up to 0.03 eV (about 1%) in a stack on Si that is 12 Å wide, and a Si vacancy's by 0.18 eV (about 5%) in one of 11 Å. The search for forms had one round unless the method says two, and it can miss a lower one, above all in a glass. After one round, a harder search put some charge over 0.1 eV lower in r²SCAN in 18 of 70 random defects, by 0.55 eV on average (19% of those formation energies) and up to 1.3. After two, a third round did so in 8 of 50 others, by 0.47 eV on average (23% of those formation energies) and up to 1.0. A state with fewer than two unpaired electrons had our DFT code's light search for lower electronic states, and its standard one lowered none of 180 such states. In 139 defects, VASP's r²SCAN levels on the same structures differed by 0.02 eV on average (0.8% of the first layer's HSE06 gap).", "notes": ["In HSE06 these atoms have left their sites in the clean stack, by up to 2.0 Å: in charge −2, Al222. The energies and levels of such a charge include that rearrangement.", "In HSE06's charge −2 the added atom has pushed one of the stack's own over 2 Å away. The place given is the added atom's, and the trap may lie several Å from it.", "The defect may have further levels in its own layer's wider gap, since a charge whose orbital lies in the bands of GaN can't be kept on it here.", "In charge −1 it lies 2.6 Å into the amorphous Al₂SiO₅ from interface 2, the N face, (000-1), of GaN under Al₂SiO₅.", "In charge −2 it lies 2.3 Å into the amorphous Al₂SiO₅ from interface 2, the N face, (000-1), of GaN under Al₂SiO₅.", "In the cell of twice the area, the stack rearranged far from the defect in charge −2, so that gives no check."], "conventions": "Edges, levels and orbitals count from each functional's own valence edge of GaN, where that layer comes nearest to the defect. A formation energy has the Fermi level there, and exchanges atoms with O₂ molecules. Atoms keep their numbers in the clean stack. The near atoms' places count from the defect's centre, with z across the layers. Each is at its periodic image nearest that, so a bond may cross the cell's edge. An IAO charge is an atom's charge in our DFT code's intrinsic atomic orbitals. A distortion includes any shift of whole layers against each other, which so small a cell can exaggerate.", "band_edges_eV": {"HSE06": {"GaN": {"valence": 0.0, "conduction": 3.21}, "amorphous Al₂SiO₅": {"valence": -0.88, "conduction": 4.84}}, "HISS": {"GaN": {"valence": 0.0, "conduction": 4.06}, "amorphous Al₂SiO₅": {"valence": -1.13, "conduction": 5.63}}, "TASK": {"GaN": {"valence": 0.0, "conduction": 3.11}, "amorphous Al₂SiO₅": {"valence": -0.7, "conduction": 5.82}}, "r²SCAN": {"GaN": {"valence": 0.0, "conduction": 2.36}, "amorphous Al₂SiO₅": {"valence": -0.64, "conduction": 3.98}}, "G₀W₀ from HSE06, in the bulk crystal, on HSE06's scale, with no like correction to the defect's levels": {"known_error": "G₀W₀'s edges aren't shown to be better than the hybrids'. It has no vertex terms or vibrations, its gap of Si is 1.41 eV, or 26% over the 1.12 measured at room temperature, and a start from r²SCAN made seven crystals' gaps 6 to 15% narrower.", "GaN": {"valence": -0.8, "conduction": 3.11}}}, "lowest held charges as the Fermi level rises through the gap of GaN": {"HSE06": ["0", "−2"], "HISS": ["0", "−2"], "TASK": ["0", "−2"], "r²SCAN": ["0", "−2"]}, "charge_transition_levels": [{"charges": "0/−1", "eV": {"HSE06": 1.52, "HISS": 1.9, "TASK": 0.5, "r²SCAN": 0.69}, "against GaN": {"in the gap": ["HSE06", "HISS", "TASK", "r²SCAN"]}, "in_HSE06": {"both_charges_can_be_the_lowest": false, "mass_weighted_distortion_angstrom_root_u": 10.9, "note": "The two charges differ in their bonds, so the distortion and any relaxation energy include that rebonding, which may have a barrier.", "from the edges of GaN, eV": {"over_valence": 1.52, "under_conduction": 1.69}, "from the edges of amorphous Al₂SiO₅, eV": {"over_valence": 2.4, "under_conduction": 3.31}, "eV in a cell of twice the area": 1.51}}, {"charges": "0/−2", "eV": {"HSE06": 1.23, "HISS": 1.63, "TASK": 0.31, "r²SCAN": 0.56}, "against GaN": {"in the gap": ["HSE06", "HISS", "TASK", "r²SCAN"]}, "in_HSE06": {"both_charges_can_be_the_lowest": true, "note": "The two charges differ in their bonds, so the distortion and any relaxation energy include that rebonding, which may have a barrier.", "from the edges of GaN, eV": {"over_valence": 1.23, "under_conduction": 1.98}, "from the edges of amorphous Al₂SiO₅, eV": {"over_valence": 2.11, "under_conduction": 3.6}}}, {"charges": "−1/−2", "eV": {"HSE06": 0.94, "HISS": 1.37, "TASK": 0.12, "r²SCAN": 0.43}, "against GaN": {"in the gap": ["HSE06", "HISS", "TASK", "r²SCAN"]}, "in_HSE06": {"both_charges_can_be_the_lowest": false, "note": "The two charges differ in their bonds, so the distortion and any relaxation energy include that rebonding, which may have a barrier.", "from the edges of GaN, eV": {"over_valence": 0.94, "under_conduction": 2.27}, "from the edges of amorphous Al₂SiO₅, eV": {"over_valence": 1.82, "under_conduction": 3.89}, "at the fixed atoms of charge −1": {"vertical_level_eV": 3.74, "relaxation_energy_eV": 2.8}}}], "U = E(q+1) + E(q−1) − 2E(q), in eV, by q": {"−1": {"HSE06": -0.58, "HISS": -0.53, "TASK": -0.39, "r²SCAN": -0.26}}, "charge_states": [{"charge": "0", "formation_energy_eV": {"HSE06": 1.0, "HISS": 0.86, "r²SCAN": 0.89}, "in_HSE06": {"net_spin_moment_mu_B": 0, "atoms": [{"atom": "O276", "bonds_angstrom": {"O216": 1.466, "Al208": 1.888, "Al222": 1.893}, "bond_angles_degrees": [68.5, 112.4, 128.7], "iao_charge": -0.46}, {"atom": "Al178", "bonds_angstrom": {"O219": 1.719, "O218": 1.747, "O216": 1.789, "O185": 1.834}, "bond_angles_degrees": [97.9, 105.1, 108.5, 112.6, 113.1, 119.7], "iao_charge": 1.36, "iao_charge_in_the_clean_stack": 1.35}, {"atom": "O241", "bonds_angstrom": {"Si209": 1.622, "Al176": 1.743}, "bond_angles_degrees": [121.7], "iao_charge": -0.92, "iao_charge_in_the_clean_stack": -0.88}, {"atom": "O216", "bonds_angstrom": {"O276": 1.466, "Al178": 1.789, "Al208": 1.92}, "bond_angles_degrees": [66.2, 112.4, 175.7], "iao_charge": -0.46, "iao_charge_in_the_clean_stack": -0.91}, {"atom": "Al222", "bonds_angstrom": {"O263": 1.776, "O248": 1.814, "O267": 1.868, "O276": 1.893, "O217": 2.002}, "iao_charge": 1.35, "iao_charge_in_the_clean_stack": 1.36}, {"atom": "O219", "bonds_angstrom": {"Al261": 1.692, "Al178": 1.719}, "bond_angles_degrees": [128.3], "iao_charge": -0.93, "iao_charge_in_the_clean_stack": -0.91}], "new_bonds_angstrom": {"Al208–O276": 1.89, "O216–O276": 1.47, "O217–Al222": 2.0, "Al222–O276": 1.89}, "broken_bonds_angstrom": {"Al178–O241": 2.81, "O216–Al222": 2.8, "O219–Al222": 2.65}, "largest_move_of_a_host_atom_angstrom": {"within 5 Å": 0.68, "beyond": 0.27}, "included_correction_for_periodic_images_eV": -0.01, "near_atoms_angstrom": {"O276": [0.0, 0.0, 0.0], "O216": [-0.07, 1.42, -0.34], "Al208": [1.52, 0.93, 0.61], "Al222": [-0.17, -1.11, -1.52], "O248": [1.48, -1.79, -1.22], "O219": [-2.36, 0.34, -1.12], "O263": [-1.25, -2.28, -0.73], "Al178": [-1.51, 1.82, -1.33], "O225": [2.5, 0.69, -0.8], "O267": [0.16, 0.16, -2.84], "O274": [2.32, -0.25, 1.68], "Si199": [2.76, -0.74, -1.42], "O190": [1.46, 2.48, 1.56], "O257": [0.71, -0.47, 3.43], "Al261": [-3.79, 0.07, -0.25], "O241": [0.1, 3.88, -0.3], "O217": [-0.38, -2.14, -3.23], "O185": [-1.08, 2.38, -3.03], "O218": [-2.46, 3.11, -0.65], "Si209": [1.46, 3.86, 0.59], "Al176": [-1.46, 4.18, 0.42]}}, "change of HSE06's formation energy in a cell of twice the area, eV": 0.01, "higher_forms_without_the_electronic_search": {"HSE06": [{"eV_higher": 0.09, "net_spin_moment_mu_B": 0, "new_bonds_angstrom": {"Al208–O276": 2.13, "Al229–O276": 1.8, "O257–O276": 1.49}}], "r²SCAN": [{"eV_higher": 0.05, "net_spin_moment_mu_B": 0, "new_bonds_angstrom": {"Al208–O276": 2.1, "Al229–O276": 1.81, "O257–O276": 1.53}}, {"eV_higher": 0.49, "net_spin_moment_mu_B": 0, "new_bonds_angstrom": {"Al208–O276": 1.8, "O216–O276": 1.48, "O217–Al222": 1.95}, "broken_bonds_angstrom": {"Al178–O241": 2.77, "Al208–O216": 2.38, "O219–Al222": 2.93}}, {"eV_higher": 1.01, "net_spin_moment_mu_B": 2, "new_bonds_angstrom": {"Al208–O276": 1.91, "O217–Al222": 2.03, "Al222–O276": 1.88}, "broken_bonds_angstrom": {"Al178–O241": 2.87, "O183–Al234": 2.95, "O216–Al222": 3.11}}]}}, {"charge": "−1", "formation_energy_eV": {"HSE06": 2.52, "HISS": 2.77, "r²SCAN": 1.58}, "in_HSE06": {"net_spin_moment_mu_B": 1, "atoms": [{"atom": "O276", "bonds_angstrom": {"Al229": 1.785, "Al208": 1.863}, "bond_angles_degrees": [155.5], "iao_charge": -0.55}, {"atom": "Al178", "bonds_angstrom": {"O219": 1.768, "O216": 1.785, "O218": 1.787, "O185": 1.917}, "bond_angles_degrees": [90.2, 100.0, 100.6, 112.9, 113.2, 137.9], "iao_charge": 1.36, "iao_charge_in_the_clean_stack": 1.35}, {"atom": "O241", "bonds_angstrom": {"Si209": 1.639, "Al176": 1.759}, "bond_angles_degrees": [121.2], "iao_charge": -0.92, "iao_charge_in_the_clean_stack": -0.88}, {"atom": "O219", "bonds_angstrom": {"Al261": 1.686, "Al178": 1.768}, "bond_angles_degrees": [132.1], "iao_charge": -0.93, "iao_charge_in_the_clean_stack": -0.91}, {"atom": "Al222", "bonds_angstrom": {"O263": 1.77, "O248": 1.807, "O216": 1.824, "O267": 1.844}, "bond_angles_degrees": [88.2, 97.4, 101.0, 108.0, 116.6, 142.6], "iao_charge": 1.37, "iao_charge_in_the_clean_stack": 1.36}, {"atom": "O239", "bonds_angstrom": {"Si262": 1.582, "Al231": 1.775}, "bond_angles_degrees": [154.2], "iao_charge": -0.93, "iao_charge_in_the_clean_stack": -0.89}, {"atom": "Si269", "bonds_angstrom": {"O180": 1.603, "O210": 1.625, "O273": 1.631, "N4": 1.862}, "bond_angles_degrees": [95.3, 96.6, 102.3, 104.1, 112.0, 145.2], "iao_charge": 1.71, "iao_charge_in_the_clean_stack": 1.7}], "new_bonds_angstrom": {"O191–Si205": 1.95, "Al208–O276": 1.86, "Al229–O276": 1.79}, "broken_bonds_angstrom": {"Al178–O241": 2.53, "O219–Al222": 2.65, "O239–Si269": 2.57}, "largest_move_of_a_host_atom_angstrom": {"within 5 Å": 0.51, "beyond": 0.27}, "hirshfeld_spins": {"O276": 0.71, "O257": 0.19}, "hyperfine_couplings_MHz": [{"atom": "O276", "isotope": "O-17", "isotropic": -49.7, "principal_values": [-293.0, 70.9, 73.0]}, {"atom": "O257", "isotope": "O-17", "isotropic": -38.0, "principal_values": [-112.3, -1.0, -0.6]}, {"atom": "Al229", "isotope": "Al-27", "isotropic": -35.1, "principal_values": [-37.0, -36.2, -32.0]}, {"atom": "Al208", "isotope": "Al-27", "isotropic": -19.6, "principal_values": [-20.7, -20.6, -17.4]}], "localised_orbitals": [{"eV": 3.05, "spin": "down", "filling": 0.0, "share_on_the_near_atoms": 0.95, "largest_shares": {"O276": 0.68, "O257": 0.18}}], "included_correction_for_periodic_images_eV": 0.12, "near_atoms_angstrom": {"O216": [-0.01, 0.76, -0.49], "Al222": [-0.09, -0.83, -1.39], "Al208": [1.33, 0.83, 0.82], "O276": [-0.04, 0.37, 1.99], "O263": [-1.12, -2.08, -0.69], "Al178": [-1.34, 1.75, -1.15], "O248": [1.49, -1.68, -1.17], "O225": [2.53, 0.68, -0.54], "O219": [-2.44, 0.37, -1.04], "O274": [2.3, -0.43, 1.79], "O267": [0.22, 0.11, -2.94], "Si199": [2.78, -0.64, -1.37], "O190": [1.57, 2.49, 1.58], "O241": [0.07, 3.64, -0.22], "Al229": [-0.8, 0.11, 3.58], "O257": [0.73, -0.91, 3.63], "Al261": [-3.86, 0.12, -0.17], "O185": [-1.02, 2.32, -2.95], "O218": [-2.41, 3.07, -0.59], "O217": [-0.42, -2.2, -3.31], "Si209": [1.48, 3.82, 0.58], "O210": [-1.7, 1.68, 3.46], "Al176": [-1.45, 4.19, 0.48], "O180": [-1.85, 3.82, 2.09], "Si269": [-1.38, 3.27, 3.52], "O273": [0.23, 3.58, 3.5], "Al231": [-3.49, 1.14, 3.61], "O239": [-3.91, 2.85, 3.4], "N4": [-1.56, 3.46, 5.37], "Si262": [-4.54, 4.23, 3.85]}}, "change of HSE06's formation energy in a cell of twice the area, eV": 0.0, "higher_forms_without_the_electronic_search": {"r²SCAN": [{"eV_higher": 0.79, "net_spin_moment_mu_B": 1, "new_bonds_angstrom": {"O191–Si205": 1.98, "Al208–O276": 1.81, "Al222–O276": 1.78}, "broken_bonds_angstrom": {"Al178–O241": 2.98, "O183–Al234": 2.85, "O216–Al222": 2.79, "O239–Si269": 2.5}}]}}, {"charge": "−2", "formation_energy_eV": {"HSE06": 3.47, "HISS": 4.13, "r²SCAN": 2.01}, "in_HSE06": {"net_spin_moment_mu_B": 0, "atoms": [{"atom": "O276", "bonds_angstrom": {"Al229": 1.733, "Al222": 1.742}, "bond_angles_degrees": [131.3], "iao_charge": -0.93}, {"atom": "O154", "bonds_angstrom": {"Si238": 1.575, "Ga139": 1.785}, "bond_angles_degrees": [155.8], "iao_charge": -0.88, "iao_charge_in_the_clean_stack": -0.85}, {"atom": "Al235", "bonds_angstrom": {"O157": 1.716, "O153": 1.793, "O203": 1.814, "O185": 1.859}, "bond_angles_degrees": [98.2, 105.7, 107.1, 110.5, 114.3, 119.8], "iao_charge": 1.34, "iao_charge_in_the_clean_stack": 1.32}, {"atom": "O156", "bonds_angstrom": {"Si255": 1.623, "Ga141": 1.84}, "bond_angles_degrees": [157.6], "iao_charge": -0.85, "iao_charge_in_the_clean_stack": -0.82}, {"atom": "Al189", "bonds_angstrom": {"O217": 1.718, "O267": 1.74, "O155": 1.844, "O152": 1.87}, "bond_angles_degrees": [89.8, 100.3, 102.6, 117.0, 121.7, 126.2], "iao_charge": 1.36, "iao_charge_in_the_clean_stack": 1.34}, {"atom": "Al222", "bonds_angstrom": {"O276": 1.742, "O263": 1.763, "O216": 1.78, "O219": 1.844}, "bond_angles_degrees": [82.8, 93.8, 111.0, 113.3, 124.2, 128.0], "iao_charge": 1.38, "iao_charge_in_the_clean_stack": 1.36}, {"atom": "O248", "bonds_angstrom": {"Si199": 1.596, "Al271": 1.753}, "bond_angles_degrees": [123.2], "iao_charge": -0.94, "iao_charge_in_the_clean_stack": -0.87}, {"atom": "O267", "bonds_angstrom": {"Si255": 1.593, "Al189": 1.74}, "bond_angles_degrees": [111.9], "iao_charge": -0.92, "iao_charge_in_the_clean_stack": -0.88}], "new_bonds_angstrom": {"Al177–O257": 1.95, "Al184–O237": 1.95, "Al222–O276": 1.74, "Al229–O276": 1.73}, "broken_bonds_angstrom": {"O154–Al235": 2.72, "O156–Al189": 2.64, "Al222–O248": 3.27, "Al222–O267": 3.95, "Al223–O233": 2.61, "Al229–O237": 3.17}, "largest_move_of_a_host_atom_angstrom": {"within 5 Å": 2.0, "beyond": 0.55}, "included_correction_for_periodic_images_eV": 0.4, "near_atoms_angstrom": {"O216": [0.0, 0.7, 0.08], "Al222": [-1.02, -0.67, 0.57], "Al208": [1.66, 0.9, 0.7], "Al178": [-1.12, 1.77, -0.94], "O219": [-2.31, 0.25, -0.37], "O263": [-1.29, -2.18, -0.29], "O248": [1.62, -1.82, -0.98], "O276": [-1.02, -0.85, 2.31], "O225": [2.6, 0.68, -0.72], "O274": [2.35, -0.28, 1.83], "O267": [0.49, 0.02, -3.01], "Si199": [2.79, -0.79, -1.32], "O190": [1.58, 2.46, 1.51], "O241": [-0.04, 3.36, -0.33], "Al229": [-0.62, 0.26, 3.57], "O185": [-0.89, 2.15, -2.83], "O257": [1.02, 0.8, 3.5], "Si255": [0.5, 1.51, -3.57], "Al261": [-3.98, 0.12, 0.09], "O217": [-0.7, -2.39, -3.26], "Al271": [1.72, -3.54, -1.32], "Al189": [-0.03, -1.12, -4.21], "O156": [0.25, 1.32, -5.16], "Al235": [-1.62, 3.28, -4.12], "O152": [-1.62, -1.04, -5.2], "O155": [1.53, -1.35, -5.15], "O203": [-2.72, 4.23, -3.04], "O153": [-2.69, 2.27, -5.15], "O157": [-0.46, 4.09, -5.09], "Ga141": [0.61, 1.42, -6.96], "Si238": [-3.4, 5.51, -3.88], "O154": [-3.26, 5.04, -5.38], "Ga139": [-3.35, 5.22, -7.15]}}, "higher_forms_without_the_electronic_search": {"HSE06": [{"eV_higher": 0.18, "net_spin_moment_mu_B": 0, "new_bonds_angstrom": {"Al177–O257": 1.99, "Al222–O276": 1.7, "Al229–O276": 1.74}, "broken_bonds_angstrom": {"O154–Al235": 2.71, "O156–Al189": 2.71, "Al222–O248": 2.96, "Al222–O267": 3.67}}], "r²SCAN": [{"eV_higher": 0.18, "net_spin_moment_mu_B": 0, "new_bonds_angstrom": {"Al177–O257": 1.99, "Al222–O276": 1.7, "Al229–O276": 1.74}, "broken_bonds_angstrom": {"O154–Al235": 2.68, "O156–Al189": 2.68, "Al222–O248": 2.9, "Al222–O267": 3.64}}, {"eV_higher": 0.26, "net_spin_moment_mu_B": 0, "new_bonds_angstrom": {"Al177–O257": 2.05, "O217–Al232": 1.94, "O219–Al232": 1.99, "Al222–O274": 1.97, "Al222–O276": 1.75, "Al229–O276": 1.73}, "broken_bonds_angstrom": {"O154–Al235": 2.68, "O156–Al189": 2.71, "Al178–O241": 2.69, "O219–Al222": 3.22, "Al222–O267": 3.79, "Al232–O250": 2.79, "O274–Si275": 2.73}}, {"eV_higher": 0.36, "net_spin_moment_mu_B": 0, "new_bonds_angstrom": {"Al206–O249": 2.2, "Al222–O276": 1.91, "Al229–O276": 1.83, "Al261–O276": 1.82}, "broken_bonds_angstrom": {"N3–Al229": 2.47, "Al174–O250": 2.43, "Al178–O241": 2.51, "O211–Al261": 3.21, "Al222–O267": 2.84}}, {"eV_higher": 0.64, "net_spin_moment_mu_B": 0, "new_bonds_angstrom": {"O191–Si205": 1.91, "Al208–O276": 1.99, "Al222–O276": 1.75, "Al229–O276": 1.81}, "broken_bonds_angstrom": {"O156–Al189": 2.79, "O191–Al230": 2.31, "Al222–O248": 2.82, "Al222–O267": 3.33, "O239–Si269": 2.5}}, {"eV_higher": 0.73, "net_spin_moment_mu_B": 0, "new_bonds_angstrom": {"Al177–O276": 1.98, "O191–Si205": 1.9, "Al208–O276": 1.88, "Al229–O276": 1.78}, "broken_bonds_angstrom": {"O239–Si269": 2.65}}, {"eV_higher": 0.98, "net_spin_moment_mu_B": 0, "new_bonds_angstrom": {"Al178–O276": 1.85, "O191–Si205": 1.74, "Al206–O249": 2.08, "Al229–O276": 1.73, "Al261–O276": 1.84}, "broken_bonds_angstrom": {"N3–Al229": 3.03, "O171–Al174": 2.74, "Al178–O185": 2.96, "O191–Si275": 2.75, "O211–Al261": 2.57, "O239–Si269": 2.53, "Al246–O260": 2.9}}]}}], "charges_tried_and_not_held": {"HSE06": {"+1": "the charge or a change of bonds went elsewhere in the stack"}}, "agreement_of_the_functionals": {"formation_energies_of_one_sign": "3 of 3"}, "run_times": ["r²SCAN relaxation in our DFT code (275 atoms): 123 s on 16 vCPUs (AMD EPYC).", "search of the defect's forms with the learned potential PET-MAD, 2 runs (276 atoms): 553 to 564 s each on 16 vCPUs (AMD EPYC).", "r²SCAN single point with a search for lower states in our DFT code (275 atoms): 134 s on 16 vCPUs (AMD EPYC).", "r²SCAN rough single points on the proposed forms in our DFT code, 5 runs (276 atoms): 140 to 241 s each on 16 vCPUs (AMD EPYC 9755, Intel Xeon).", "r²SCAN relaxation in our DFT code, 27 runs (275 to 276 atoms): 12 to 44 s each on one H100.", "relaxations with a learned potential, and not DFT, 6 runs (276 atoms): 11 to 25 s each on one shared H100.", "r²SCAN single point with a search for lower states in our DFT code, 4 runs (276 atoms): 15 to 29 s each on one H100.", "HSE06 relaxation in our DFT code (275 atoms): 426 s on 16 vCPUs (AMD EPYC).", "HSE06 single point with a search for lower states in our DFT code (275 atoms): 43 s on one H200.", "HSE06 relaxation in our DFT code, 9 runs (276 to 551 atoms): 19 to 115 s each on one H100.", "HSE06 single point with a search for lower states in our DFT code, 4 runs (276 atoms): 39 to 53 s each on one H100.", "HISS single point with a search for lower states in our DFT code, 4 runs (275 to 276 atoms): 56 to 76 s each on one H100.", "TASK single point with a search for lower states in our DFT code, 3 runs (276 atoms): 14 to 18 s each on one H100.", "TASK single point with a search for lower states in our DFT code (275 atoms): 131 s on 16 vCPUs (AMD EPYC).", "HSE06 relaxation in our DFT code (550 atoms): 34 s on one H200."]}